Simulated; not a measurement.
{"formula": "MgPd2", "space_group": "C2/m", "property": "orbital make-up of the electronic states", "method": {"name": "r²SCAN, with Löwdin's projections of the states", "program": "our DFT code", "known_error": "In our tests on 61 crystals, our DFT code and VASP agreed within 0.05 eV on a centre and 1 point on a share nine times in ten, but another choice of orbitals often changes a share by 10 to 60% of itself, and typically moves a centre by 0.1 eV, or by 0.3 for an early metal's d and 0.7 for a metal's p."}, "notes": ["Our DFT code projects the states on free atoms' orbitals, made orthogonal by Löwdin's method, and our own script averages over energy, so counts and shares are approximate.", "A shell's centre is the mean energy of the middle 80% of its filled states, over all its element's atoms, and its marks are the means around their 10% and 90% points. Its count includes its share of the bonds, so a formally empty shell has one too.", "Energies are from the Fermi level, and states are counted down to −12 eV. A shell may have gaps between its marks, so its centre is a mean and needn't be a level. Weight in a distant band can pull a mark far out, and the centre too.", "Densities of states are of both spins, and are converged to about 5%, except beside narrow peaks and in dips. Those at the Fermi level are averaged over about 0.1 eV, so beside a steep edge they take in its tail."], "caution": "Some of these results are doubtful; see the notes after them.", "structure": {"cell": {"a": 8.34, "b": 4.112, "c": 5.481, "beta": 101.13}, "sites": [["Mg", "4i", 0.344, 0, 0.1899], ["Pd", "2a", 0, 0, 0], ["Pd", "2c", 0, 0, 0.5], ["Pd", "4i", 0.3285, 0, 0.6812]], "relaxed_in": "r²SCAN", "starting_structure": "a calculated one from the Alexandria database"}, "values": {"filled_shells": {"Pd 4d": {"electrons_per_atom": 9.6, "centre_eV": -2.59, "lower_mark_eV": -4.2, "upper_mark_eV": -0.9}}, "states_at_the_fermi_level_per_eV_per_atom": 0.31, "mean_states_per_eV_per_atom_in_ranges_from_the_fermi_level": {"−1.5 to 0 eV": 1.12, "−0.3 to 0 eV": 0.39, "0 to 0.3 eV": 0.3, "0 to 1.5 eV": 0.27}, "shares_at_the_fermi_level_percent": {"Pd 4d": 51, "the rest": 49}, "states_at_the_fermi_level_per_eV_per_atom_of_its_element": {"Pd 4d": 0.24}}, "ground_state": {"method": "r²SCAN", "program": "our DFT code", "energy_above_hull_meV_per_atom": 14, "magnetic_order": "none"}, "notes_on_the_results": {"notes": ["Within 1.5 eV of the Fermi level the density of states, per eV and atom and averaged over about 0.1 eV, is highest (1.82) at −1.45 eV. Within 1.5 eV of the Fermi level it is lowest (0.24) at +0.90 eV.", "The rest of the states lies in shells that aren't named, such as most elements' outer s, or in no orbital, as between the atoms. At the Fermi level it is so large that the named shells are a poor description. Most metals' empty p shells aren't projected on, so their neighbours' counts and shares take in part of that weight.", "The remaining notes are on the crystal's structure and ground state.", "The crystal lies 14 meV per atom above another structure of this formula, one from the Materials Project in space group Pnma."]}, "run_times": {"this_property": ["Our DFT code, r²SCAN single point with density of states (6 atoms, 700 k-points, 3,888-point k-mesh for the density of states): 23 s on 16 vCPUs (AMD EPYC)."]}}